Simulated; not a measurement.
{"formula": "SrSnF6", "space_group": "Fm-3m", "property": "Seebeck coefficient against doping and temperature", "of": {"carriers": "electrons"}, "method": {"name": "Boltzmann equation at a constant relaxation time, on r²SCAN's bands with spin–orbit coupling", "program": "The DFT code and BoltzTraP2 26.3.1", "known_error": "In our only tests with gaps over 1 eV in r²SCAN, on three oxides and TiCoSb, whose gaps reach 2.2 eV, it fell short of all 14 measured coefficients, typically by a third."}, "notes": ["BoltzTraP2 interpolated the bands from 35 k-points that symmetry leaves distinct, and misses further points near the edges by about 1 meV.", "Each mass is that of one parabolic band with as many electrons and the same conductivity or Seebeck coefficient.", "While one sign of carrier conducts, the coefficient depends on how the relaxation time changes with energy, and not on its length. The second set of values has scattering in proportion to the density of states, which in doped crystals missed measurements by more, nearly always falling short, and sometimes had the wrong sign.", "The highest power factor is sought among the dopings of 10¹⁷ to 10²¹ per cm³ that give the coefficient the carriers' own sign, and leave the Fermi level within 0.5 eV of the gap.", "Doping only moves the Fermi level in the static crystal's bands, which is crude at 10²¹ per cm³. Phonon drag and polarons are left out, and whether the crystal can be so doped or so heated isn't calculated.", "The remaining notes are on the crystal's structure and ground state.", "The gap of a halide in r²SCAN is typically 25 to 35% too narrow, by our tests."], "caution": "The crystal's structure or ground state is in some doubt; see the notes after the results.", "values": {"net_doping_per_cm3": [1e+18, 1e+19, 1e+20, 1e+21], "seebeck_coefficient_microvolt_per_K": {"300 K": [-450, -256, -94, -22], "600 K": [-541, -344, -161, -45], "900 K": [-595, -397, -208, -66]}, "seebeck_coefficient_with_scattering_by_density_of_states_microvolt_per_K": {"300 K": [-400, -210, -63, -3], "600 K": [-490, -294, -117, -7], "900 K": [-540, -343, -156, -14]}, "conductivity_over_relaxation_time_1e18_per_ohm_m_s": {"300 K": [0.038, 0.38, 3.7, 28], "600 K": [0.037, 0.37, 3.5, 27], "900 K": [0.035, 0.35, 3.4, 26]}, "fermi_level_above_the_conduction_band_bottom_eV": {"300 K": [-0.07, 0.0, 0.1, 0.44], "600 K": [-0.2, -0.07, 0.08, 0.43], "900 K": [-0.35, -0.16, 0.04, 0.41]}, "conductivity_mass_in_electron_masses": {"300 K": [0.74, 0.74, 0.77, 1.0], "600 K": [0.77, 0.77, 0.79, 1.0], "900 K": [0.81, 0.81, 0.84, 1.1]}, "seebeck_mass_in_electron_masses": {"300 K": [0.72, 0.72, 0.72, 0.74], "600 K": [0.72, 0.72, 0.73, 0.75], "900 K": [0.73, 0.73, 0.74, 0.75]}, "highest_power_factor_over_relaxation_time_1e10_W_per_m_K2_s": {"300 K": 3.5, "600 K": 9.3, "900 K": 16}, "doping_at_that_power_factor_per_cm3": {"300 K": 5e+19, "600 K": 1e+20, "900 K": 2e+20}, "seebeck_coefficient_at_that_power_factor_microvolt_per_K": {"300 K": -131, "600 K": -138, "900 K": -144}, "gap_of_these_bands_eV": 6.7}, "structure": {"cell": {"a": 8.756}, "sites": [["Sr", "4a", 0, 0, 0], ["Sn", "4b", 0.5, 0.5, 0.5], ["F", "24e", 0.275, 0, 0]], "relaxed_in": "r²SCAN", "starting_structure": "a calculated one, made by putting other elements into a structure from the Materials Project or the Crystallography Open Database and relaxing it with the learned potential PET-OMat"}, "ground_state": {"method": "r²SCAN", "program": "dft", "energy_above_hull_meV_per_atom": 16, "magnetic_order": "none"}, "notes_on_the_results": {"notes": ["The bands have a gap of 6.70 eV, against a gap of 6.70 eV without spin–orbit coupling.", "Within 0.3 eV of their bottom, the conduction bands have minima at Γ (one valley).", "The remaining notes are on the crystal's structure and ground state.", "The crystal lies 16 meV per atom above another structure of this formula, one from our own calculations in space group P4_2/m."]}, "run_times": {"this_property": ["r²SCAN+SOC single point with band energies, 2 runs (8 atoms, 4×4×4 k-mesh): 9 s (bands at 2 k-points) and 10 s (bands at 16 k-points) on 4 vCPUs (AMD EPYC).", "r²SCAN+SOC single point with band energies (8 atoms, 4×4×4 k-mesh, bands at 45 k-points): 7 s on 16 vCPUs (AMD EPYC).", "BoltzTraP2, band interpolation and Boltzmann transport (8 atoms, 15 bands, 35 irreducible k-points): 9 s on 4 vCPUs (AMD EPYC).", "BoltzTraP2, band interpolation and search for valleys (8 atoms, 15 bands, 35 irreducible k-points): 4 s on 4 vCPUs (AMD EPYC).", "Together these used 4.0 vCPU-minutes."]}}